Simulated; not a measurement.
{"formula": "Ba3Ir2O7", "space_group": "I4/mmm", "property": "Bader charges", "method": {"name": "r²SCAN, with Bader's analysis of the density", "program": "our DFT code", "known_error": "In our tests on over 100 crystals, our DFT code's and VASP's mean charges of an element differed by 0.01 e in the median, and by about 0.3 e at most, in perchlorates, where our DFT code's match a calculation with all the electrons."}, "notes": ["Sites are numbered by element in the order of the structure's list, and are given only where an element's atoms differ by 0.05 e or more.", "A Bader charge is not an oxidation state: in a salt it's usually smaller, and in an alloy it also counts how the atoms share the space.", "Our own script averages the atoms' charges, and gives any maximum of the density on a bond between two like atoms of a non-metal or metalloid to those atoms.", "Electrons between the atoms, as in an electride, count as an atom's unless the density has a maximum there.", "The values leave out spin–orbit coupling.", "The remaining notes are on the crystal's structure and ground state.", "Without a U, r²SCAN can turn an insulating oxide or halide with moments into a metal.", "The magnetic orders were compared without spin–orbit coupling, which is strong on Ir, and can change which is lowest.", "r²SCAN can give a metal moments that are too large, or that the real one lacks, and can choose the wrong order."], "structure": {"cell": {"a": 4.014, "c": 21.484}, "sites": [["Ba", "2a", 0, 0, 0], ["Ba", "4e", 0, 0, 0.1842], ["Ir", "4e", 0, 0, 0.4037], ["O", "2b", 0, 0, 0.5], ["O", "4e", 0, 0, 0.3095], ["O", "8g", 0, 0.5, 0.0958]], "relaxed_in": "r²SCAN", "starting_structure": "a calculated one from the Alexandria database"}, "values": {"mean_charges_e": {"Ba": 1.57, "Ir": 1.76, "O": -1.17}, "charges_of_unlike_sites_e": {"O1": -1.18, "O2": -1.24, "O3": -1.13}, "mean_basin_volumes_Å3": {"Ba": 21.9, "Ir": 11.8, "O": 12.0}}, "ground_state": {"method": "r²SCAN", "program": "our DFT code", "energy_above_hull_meV_per_atom": 55, "magnetic_order": "antiferromagnetic"}, "notes_on_the_results": {"notes": ["The remaining notes are on the crystal's structure and ground state.", "Spin–orbit coupling takes the ground state's largest spin moment from 0.34 to 0.13 μB."]}, "run_times": {"this_property": ["Our DFT code, r²SCAN single point with Bader charges (12 atoms, 576 k-points, spin-polarised): 30 s on 16 vCPUs (AMD EPYC)."]}}